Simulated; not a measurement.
{"formula": "K2ZnTiSe4", "space_group": "I-4", "property": "refractive index and optical absorption", "method": {"name": "r²SCAN+rVV10 by independent particles, moved to HSE06's gap, without excitons, local fields, phonons or spin–orbit coupling", "program": "dft", "known_error": "In our tests on 54 crystals with direct gaps over 1.2 eV, it missed the refractive index measured below the gap by 3% on average, while Abbe numbers were about a quarter too high, and absorption near the edge was often only half the measured."}, "notes": ["The onsets share the error of HSE06's gap. In our tests on 150 semiconductors to which it gave 1 to 4 eV, HSE06 missed the measured gap by 0.3 eV on average, and was up to about 1 eV too narrow in ionic ones.", "Coordinates of k are in the reciprocal axes of the conventional cell.", "The remaining notes are on the crystal's structure and ground state.", "The gap in r²SCAN+rVV10 is typically 20 to 30% too narrow, by our tests."], "structure": {"cell": {"a": 7.276, "c": 8.808}, "sites": [["K", "2a", 0, 0, 0], ["K", "2c", 0, 0.5, 0.25], ["Zn", "2b", 0, 0, 0.5], ["Ti", "2d", 0, 0.5, 0.75], ["Se", "8g", 0.1582, 0.2606, 0.6176]], "relaxed_in": "r²SCAN+rVV10", "starting_structure": "a calculated one from the Alexandria database"}, "values": {"refractive_index_at_long_wavelengths": 2.33, "electronic_permittivity": 5.42, "refractive_index_at_589_nm": 2.61, "refractive_index_at_589_nm_by_polarisation": {"across c": 2.66, "along c": 2.49}, "birefringence_at_long_wavelengths": 0.17, "birefringence_at_589_nm": 0.176, "abbe_number": null, "onset_of_direct_absorption_at_1_per_μm_eV": 2.5, "onset_above_band_gap_eV": 0.21, "onset_of_direct_absorption_at_10_per_μm_eV": 2.78, "direct_absorption_at_589_nm_per_μm": 0, "efficiency_of_an_ideal_solar_cell_0.5_μm_thick_by_direct_absorption_percent": 11.3}, "ground_state": {"method": "r²SCAN+rVV10", "program": "dft", "energy_above_hull_meV_per_atom": 71, "magnetic_order": "none"}, "notes_on_the_results": {"notes": ["Every transition is moved up by 0.66 eV, which makes the least direct gap 2.50 eV, as in HSE06. The band gap in HSE06 is 2.29 eV, and without phonons nothing is absorbed between the two.", "The transition across r²SCAN+rVV10's least direct gap, at a point near k = (0.14, 0.03, 1), is weak: its Kane energy 2|p|²/m is 0.43 eV, as a mean over polarisations (0.18 across c and 0.94 along c). The first transition at that point whose mean Kane energy is 1 eV or more lies 2.07 eV higher.", "The polarisations' onsets lie close together: their spread, from where one reaches 1 per μm to where all do, is 0.01 eV.", "Up to 9 eV, the mean ε₂, smoothed by 0.1 eV, has peaks of 5.5 at 3.4 eV, 7.2 at 4.1 eV and 5.0 at 7.6 eV.", "The mean index rises by 0.4318 from 656 to 486 nm, for an Abbe number of 3.7, which doesn't count, since the crystal absorbs at or near those wavelengths.", "Sunlight (AM1.5G) offers 9.1 mA/cm² above the band gap of 2.29 eV, of which a film 500 nm thick on a mirror, with no reflection at its front, absorbs 6.2 by direct transitions. With only the radiative loss of a perfect absorber with that gap, a film's efficiency would be 11.3%."]}, "run_times": {"this_property": ["HSE06 single point with band energies (8 atoms, 4×4×4 k-mesh, bands at 1 k-point): 16 s on 16 vCPUs (Intel Xeon).", "r²SCAN+rVV10 single point with independent-particle optics (8 atoms, 4×4×4 k-mesh, 100 bands, k·p interpolation between the k-points): 20 s on 4 vCPUs (AMD EPYC).", "r²SCAN+rVV10 single point with independent-particle optics (8 atoms, 4×4×4 k-mesh, 1 k-point for the optics, 21 empty bands): 15 s on 4 vCPUs (AMD EPYC).", "Together these used 6.6 vCPU-minutes."]}}